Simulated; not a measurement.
{"formula": "Sc4IrCu2Al", "space_group": "R-3m", "property": "Bader charges", "method": {"name": "r²SCAN, with Bader's analysis of the density", "program": "our DFT code", "known_error": "In our tests on over 100 crystals, our DFT code's and VASP's mean charges of an element differed by 0.01 e in the median, and by about 0.3 e at most, in perchlorates, where our DFT code's match a calculation with all the electrons."}, "notes": ["Sites are numbered by element in the order of the structure's list, and are given only where an element's atoms differ by 0.05 e or more.", "A Bader charge is not an oxidation state: in a salt it's usually smaller, and in an alloy it also counts how the atoms share the space.", "Our own script averages the atoms' charges, and gives any maximum of the density on a bond between two like atoms of a non-metal or metalloid to those atoms.", "Electrons between the atoms, as in an electride, count as an atom's unless the density has a maximum there.", "The values leave out spin–orbit coupling."], "values": {"mean_charges_e": {"Sc": 1.5, "Ir": -2.52, "Cu": -1.18, "Al": -1.09}, "charges_of_unlike_sites_e": {"Sc1": 1.47, "Sc2": 1.52}, "mean_basin_volumes_Å3": {"Sc": 11.2, "Ir": 30.2, "Cu": 20.7, "Al": 23.8}}, "structure": {"cell": {"a": 4.619, "c": 22.794}, "sites": [["Sc", "6c", 0, 0, 0.1185], ["Sc", "6c", 0, 0, 0.3702], ["Ir", "3a", 0, 0, 0], ["Cu", "6c", 0, 0, 0.241], ["Al", "3b", 0, 0, 0.5]], "relaxed_in": "r²SCAN", "starting_structure": "a calculated one from the Alexandria database"}, "ground_state": {"method": "r²SCAN", "program": "our DFT code", "energy_above_hull_meV_per_atom": 14, "magnetic_order": "none"}, "run_times": {"this_property": ["Our DFT code, r²SCAN single point with Bader charges (8 atoms, 784 k-points): 29 s on 4 vCPUs (AMD EPYC)."]}}